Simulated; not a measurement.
{"formula": "Na2B2Se7", "space_group": "C2/c", "property": "spin–orbit splittings at the band edges", "method": {"name": "r²SCAN with spin–orbit coupling", "program": "dft", "known_error": "In our tests on 11 semiconductors with no atom heavier than tellurium, r²SCAN's split-off energies were typically 5% under the measured ones (in Carrier and Wei, arXiv:cond-mat/0403409), while its gaps are usually too narrow, and its spin splittings have had only one test against measurement (Sakano et al., arXiv:1205.3005)."}, "notes": ["The bands, and so the gap, were made self-consistent with spin–orbit coupling, with no atom moved.", "The crystal has an inversion, which with time reversal keeps every level twofold, so no band's spins are split.", "Coordinates of k are in the reciprocal axes of the conventional cell.", "The remaining notes are on the crystal's structure and ground state.", "The gap in r²SCAN is typically 20 to 30% too narrow, by our tests."], "structure": {"cell": {"a": 14.981, "b": 6.766, "c": 11.95, "beta": 119.25}, "sites": [["Na", "8f", 0.1081, 0.2193, 0.0402], ["B", "8f", 0.1175, 0.2824, 0.3501], ["Se", "4e", 0, 0.4795, 0.25], ["Se", "8f", 0.0868, 0.003, 0.2753], ["Se", "8f", 0.1227, 0.3172, 0.5224], ["Se", "8f", 0.2378, 0.3886, 0.3323]], "relaxed_in": "r²SCAN", "starting_structure": "a measured one from the Crystallography Open Database"}, "values": {"r²SCAN_gap_without_the_coupling_eV": 1.84, "r²SCAN_gap_with_the_coupling_eV": 1.83, "valence_top_at": "Γ", "conduction_bottom_at": "near k = (0, 0.5, 0)", "valence_spin_splitting_meV": 0, "valence_spin_splitting_coefficient_α_eV_Å": 0, "conduction_spin_splitting_meV": 0, "conduction_spin_splitting_coefficient_α_eV_Å": 0}, "ground_state": {"method": "r²SCAN", "program": "dft", "energy_above_hull_meV_per_atom": 0, "magnetic_order": "none"}, "notes_on_the_results": {"notes": ["Without the coupling, neither edge is a threefold level that lies clear of the other bands, so no split-off energy is given."]}, "run_times": {"this_property": ["r²SCAN+SOC single point with band energies (22 atoms, 24 k-points, with a search for the band edges over many further k-points): 42 s on 16 vCPUs (AMD EPYC)."]}}